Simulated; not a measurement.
{"material": "amorphous SiO₂/largely crystalline HfO₂ with an oxide layer of 75% P and 25% Nd", "family": "dipole layers between amorphous silica and largely crystalline hafnia", "design": {"dopant": "P", "codopant": "Nd", "share": 25}, "added_cations_1e14_per_cm2": {"Nd": 1.81, "P": 5.44}, "method": "Learned potentials made this structure. NEP89 quenched the two films, and PET-MAD relaxed them, and then, with every mass set to 25 u, melted the middle of the stack at 5000 K, held it at 3200 K for 4.5 ps, cooled it to 1400 K in 9 ps and then to 100 K, and relaxed it. r²SCAN in our DFT code at 500 eV (PAW, Γ point, dipole correction) then relaxed it for up to 12 steps, towards 0.12 eV/Å. Atoms tagged 0 stayed where the potentials put them, and those tagged 2 moved as one body. The undoped stacks' and crystalline oxides' values were calculated beforehand in our DFT code, with the same PAW files. A threshold shift is the vacuum step of a blank, which is the same stack with a layer of HfO₂, less this stack's. The learned potential is poor for open 4f shells, so it melted La in place of Nd, and only the DFT relaxation tells the two apart. There Nd is trivalent, with its 4f electrons held in the core, so their levels are left out of the gap. In trials with P alone, no chain of bonds joined the silica to the hafnia in 3 of 16 cells. The shift of such a cell is that of two separate faces with the oxide between them, and not of a bonded gate stack.", "check_against_measurements": "This method missed its check: for six elements, differences between mean shifts were 0.32 V off, where 0.25 was allowed and predicting no change gives 0.44. That supports a large change's direction, and not its size. The other quantities are unchecked. No measured shift was compared for Nd. No measured shift was compared for P.", "limits": "There is no silicon channel, gate metal or fixed charge, and the layer was put at the interface by hand. The potentials have no explicit long-range electrostatics. PET-MAD's energies favour large dipoles more than r²SCAN's do, so it probably exaggerates differences between layers. The slab's free faces can set its gap. The melt's height is fixed by an assumed volume for each oxide, which the added thickness mostly repeats.", "note": "This is one small glass. Its step scatters from glass to glass by 0.6 to 1.2 V, depending on the layer, so only the mean of many is a prediction. A state's shares are as our DFT code divides it among the atoms, and another division would give other shares.", "caution": "Some of these results are doubtful; see the notes after them.", "zero_of_the_shifts": "The blank only adds HfO₂ to HfO₂, which should shift nothing, yet its vacuum step lies 0.26 ± 0.05 V from that of the stack with no layer, for an unknown cause. So the zero of these shifts is unsure by about that much, and those from the blank were mostly more negative than the measured ones.", "threshold_shift_of_all_cells_V": {"mean": -0.706, "standard_error": 0.099, "cells": 126, "mean_from_the_stack_with_no_layer": -0.432}, "r2SCAN": {"vacuum_step_hafnia_less_silica_eV": 2.062, "slab_gap_eV": 0.763, "highest_filled_state_shares": {"O": 0.96, "Si": 0.0, "Hf": 0.04, "Nd": 0.0, "P": 0.0}, "lowest_empty_state_shares": {"O": 0.49, "Si": 0.11, "Hf": 0.0, "Nd": 0.0, "P": 0.4}, "threshold_shift_V": -3.67, "largest_force_left_eV_per_angstrom": 6.585, "dopants": {"Nd": {"effective_coordination_number": 5.95, "oxygen_bond_angstrom": 2.42, "share_of_its_oxygens_on_Si": 0.36, "share_of_its_oxygens_on_Hf": 0.36}, "P": {"effective_coordination_number": 3.81, "oxygen_bond_angstrom": 1.522, "share_of_its_oxygens_on_Si": 0.13, "share_of_its_oxygens_on_Hf": 0.7}}, "Si_O_Si_bridges": 43, "oxygens_on_one_Si": 9, "O_O_bonds": 0}, "structure_from_the_learned_potentials": {"cell_angstrom": [10.5, 10.5, 30.0], "elements": "O O O Si O Si O Si O O O Si Si O Si O Si O O Si O O O Si Si O O O Si Si O Si O Si O Si O Si O Si O O Si O Si O O O O Si O O O O O O O O O O Si O Si O Si O O O O O Si O Hf Hf O Hf O O O O O O Hf O Hf Hf O Hf O Hf O O O O O Hf Hf Hf O O Hf O Hf O O O O Hf Hf O O O Hf O O O Hf O O Hf O O O Hf O O O O O O Hf O Hf O O O Hf O O Hf O O Hf O O O O Nd O O P O Nd P P O O O O O O O O P O P O O P O", "tags": "11101001101000111110100100000011100101010110010010110101001111001000111022211212212212111122111211121212112121212212112221222121211121221212122111111111111111111111111111", "positions_angstrom": [[2.61, 5.939, 9.997], [2.94, 1.492, 11.859], [4.595, 0.622, 9.847], [3.048, 6.274, 8.475], [5.926, 5.95, 9.995], [3.704, 4.766, 6.01], [3.866, 1.414, 7.52], [3.447, 0.284, 10.975], [6.126, 6.092, 13.52], [5.513, 8.206, 5.395], [7.92, 6.385, 11.66], [8.765, 9.824, 6.328], [5.03, 0.634, 8.337], [2.208, 0.648, 5.571], [4.511, 5.951, 13.645], [4.263, 9.585, 11.747], [5.652, 7.271, 9.058], [6.724, 0.096, 11.519], [8.835, 1.785, 9.715], [8.962, 6.721, 6.519], [4.445, 4.259, 13.495], [8.94, 5.704, 7.799], [10.147, 10.12, 5.483], [2.258, 6.344, 11.557], [7.987, 1.631, 8.314], [7.657, 6.452, 5.548], [0.04, 3.918, 8.956], [5.44, 9.821, 7.446], [5.764, 9.775, 5.838], [8.961, 4.293, 8.595], [3.646, 6.626, 12.439], [5.805, 9.267, 11.367], [0.794, 1.32, 9.083], [3.611, 1.467, 5.92], [2.461, 5.691, 5.407], [7.278, 7.102, 12.973], [8.666, 0.412, 7.518], [10.213, 1.091, 12.521], [1.766, 6.825, 7.654], [1.059, 10.214, 9.143], [6.324, 6.992, 7.592], [8.075, 4.447, 9.907], [6.0, 3.627, 13.439], [6.371, 1.542, 8.387], [6.106, 6.777, 5.987], [2.111, 8.576, 18.52], [8.414, 3.063, 7.665], [5.112, 5.533, 5.584], [2.373, 10.012, 10.016], [1.471, 6.856, 6.045], [6.106, 8.58, 9.904], [0.522, 1.396, 13.866], [4.819, 0.511, 5.243], [6.633, 3.705, 14.946], [8.879, 8.308, 6.924], [6.616, 4.138, 11.997], [3.632, 4.993, 7.63], [3.628, 3.132, 5.597], [1.358, 7.77, 11.524], [0.171, 2.296, 11.429], [7.085, 0.898, 12.863], [6.362, 8.327, 12.516], [1.202, 9.896, 5.99], [1.726, 8.403, 5.51], [7.094, 5.224, 10.909], [1.096, 9.805, 7.594], [4.09, 7.516, 8.673], [7.354, 10.024, 5.511], [8.63, 1.315, 12.718], [5.979, 2.035, 13.108], [10.371, 2.41, 9.817], [10.402, 6.494, 5.777], [4.098, 9.433, 24.323], [9.355, 9.428, 24.335], [5.245, 0.68, 24.757], [2.116, 5.15, 17.502], [9.089, 4.26, 20.037], [0.319, 2.428, 22.938], [1.263, 7.245, 21.068], [5.571, 5.932, 22.938], [5.241, 4.182, 24.752], [2.342, 3.357, 18.63], [4.094, 5.929, 24.322], [8.101, 2.428, 22.752], [2.918, 2.791, 20.511], [1.436, 0.68, 23.22], [5.604, 1.768, 17.144], [8.55, 7.664, 15.992], [9.736, 1.466, 20.531], [10.392, 5.575, 20.786], [0.322, 9.429, 22.94], [8.096, 5.931, 22.751], [0.005, 9.686, 20.134], [1.39, 4.223, 21.122], [3.974, 4.377, 20.798], [1.431, 7.678, 23.216], [5.085, 6.284, 16.955], [7.268, 3.083, 16.767], [1.021, 5.882, 19.075], [2.805, 0.684, 24.695], [5.969, 0.817, 19.053], [10.498, 7.674, 24.75], [3.01, 6.1, 20.487], [5.241, 7.68, 24.753], [6.901, 6.721, 16.41], [6.649, 1.067, 20.938], [8.059, 0.68, 24.713], [3.717, 2.485, 17.291], [4.096, 2.429, 24.325], [0.689, 0.975, 18.505], [2.844, 5.926, 22.733], [7.24, 9.445, 16.495], [1.432, 4.178, 23.218], [2.85, 9.44, 22.735], [7.558, 2.041, 18.721], [5.576, 9.432, 22.943], [8.069, 2.519, 20.616], [1.608, 1.012, 20.88], [2.801, 4.181, 24.691], [9.353, 2.425, 24.335], [0.316, 5.927, 22.934], [3.637, 5.987, 18.6], [8.056, 7.68, 24.708], [6.686, 4.18, 23.234], [10.498, 4.176, 24.752], [4.178, 1.639, 19.333], [2.848, 2.427, 22.734], [2.242, 9.451, 16.18], [2.802, 7.682, 24.685], [6.016, 6.958, 18.893], [0.227, 8.02, 19.079], [10.038, 4.135, 14.11], [9.35, 5.926, 24.334], [6.989, 0.003, 14.247], [8.055, 4.179, 24.708], [8.105, 9.437, 22.752], [7.399, 5.551, 19.735], [0.002, 0.677, 24.755], [9.74, 5.991, 15.915], [6.69, 0.681, 23.237], [3.983, 4.358, 16.748], [5.575, 2.43, 22.944], [6.686, 7.681, 23.235], [1.048, 4.27, 16.034], [10.494, 9.154, 9.804], [6.74, 7.509, 21.041], [6.804, 4.171, 21.058], [2.012, 3.163, 13.329], [9.816, 8.372, 17.453], [8.207, 1.296, 16.056], [10.447, 8.611, 11.349], [9.116, 6.827, 19.832], [0.63, 0.6, 16.114], [7.896, 10.4, 15.517], [2.661, 8.318, 17.085], [9.187, 3.671, 16.5], [4.186, 8.15, 17.143], [0.194, 10.094, 12.04], [5.766, 9.359, 19.497], [6.787, 4.606, 18.08], [1.992, 6.987, 16.644], [4.284, 7.668, 20.645], [2.584, 1.853, 15.896], [5.66, 7.947, 20.036], [8.374, 7.506, 14.023], [0.396, 0.657, 19.95], [4.195, 6.399, 15.129], [1.592, 5.076, 12.239], [10.069, 4.534, 15.544], [9.248, 9.747, 15.155]]}, "structure_after_r2SCAN": {"cell_angstrom": [10.5, 10.5, 30.0], "elements": "O O O Si O Si O Si O O O Si Si O Si O Si O O Si O O O Si Si O O O Si Si O Si O Si O Si O Si O Si O O Si O Si O O O O Si O O O O O O O O O O Si O Si O Si O O O O O Si O Hf Hf O Hf O O O O O O Hf O Hf Hf O Hf O Hf O O O O O Hf Hf Hf O O Hf O Hf O O O O Hf Hf O O O Hf O O O Hf O O Hf O O O Hf O O O O O O Hf O Hf O O O Hf O O Hf O O Hf O O O O Nd O O P O Nd P P O O O O O O O O P O P O O P O", "tags": "11101001101000111110100100000011100101010110010010110101001111001000111022211212212212111122111211121212112121212212112221222121211121221212122111111111111111111111111111", "positions_angstrom": [[2.557, 5.93, 9.979], [2.918, 1.457, 11.989], [4.39, 0.611, 9.784], [3.048, 6.274, 8.475], [5.905, 5.912, 9.96], [3.704, 4.766, 6.01], [3.866, 1.414, 7.52], [3.48, 0.319, 11.089], [6.214, 6.05, 13.407], [5.513, 8.206, 5.395], [7.95, 6.417, 11.525], [8.765, 9.824, 6.328], [5.03, 0.634, 8.337], [2.208, 0.648, 5.571], [4.611, 5.918, 13.572], [4.223, 9.517, 11.695], [5.659, 7.246, 9.054], [6.612, 0.107, 11.464], [8.9, 1.739, 9.686], [8.962, 6.721, 6.519], [4.488, 4.239, 13.43], [8.94, 5.704, 7.799], [10.147, 10.12, 5.483], [2.425, 6.136, 11.589], [7.987, 1.631, 8.314], [7.657, 6.452, 5.548], [0.04, 3.918, 8.956], [5.44, 9.821, 7.446], [5.764, 9.775, 5.838], [8.961, 4.293, 8.595], [3.815, 6.6, 12.288], [5.795, 9.221, 11.347], [0.911, 1.438, 9.054], [3.611, 1.467, 5.92], [2.461, 5.691, 5.407], [7.337, 7.096, 12.873], [8.666, 0.412, 7.518], [10.191, 1.222, 12.564], [1.766, 6.825, 7.654], [1.047, 10.353, 9.066], [6.324, 6.992, 7.592], [8.065, 4.388, 9.889], [6.045, 3.621, 13.389], [6.371, 1.542, 8.387], [6.106, 6.777, 5.987], [2.103, 8.705, 18.145], [8.414, 3.063, 7.665], [5.112, 5.533, 5.584], [2.154, 10.03, 10.253], [1.471, 6.856, 6.045], [6.091, 8.572, 9.876], [0.45, 1.415, 13.931], [4.819, 0.511, 5.243], [6.73, 3.763, 14.835], [8.879, 8.308, 6.924], [6.62, 4.114, 11.927], [3.632, 4.993, 7.63], [3.628, 3.132, 5.597], [1.304, 7.753, 11.636], [0.209, 2.284, 11.424], [7.046, 0.888, 12.808], [6.339, 8.297, 12.486], [1.202, 9.896, 5.99], [1.726, 8.403, 5.51], [7.1, 5.213, 10.868], [1.096, 9.805, 7.594], [4.09, 7.516, 8.673], [7.354, 10.024, 5.511], [8.598, 1.253, 12.57], [5.977, 2.034, 13.078], [10.384, 2.452, 9.828], [10.402, 6.494, 5.777], [4.139, 9.497, 24.096], [9.396, 9.492, 24.108], [5.286, 0.744, 24.53], [2.141, 5.116, 17.312], [9.108, 4.338, 19.78], [0.359, 2.492, 22.712], [1.285, 7.312, 20.825], [5.611, 5.996, 22.711], [5.282, 4.246, 24.525], [2.371, 3.356, 18.433], [4.135, 5.993, 24.096], [8.142, 2.492, 22.525], [2.977, 2.822, 20.32], [1.477, 0.744, 22.994], [5.642, 1.835, 16.966], [8.652, 7.71, 15.835], [9.803, 1.598, 20.232], [10.404, 5.634, 20.569], [0.362, 9.493, 22.713], [8.137, 5.995, 22.525], [0.022, 9.761, 19.867], [1.469, 4.305, 20.886], [4.031, 4.412, 20.559], [1.472, 7.742, 22.99], [5.206, 6.208, 16.837], [7.324, 3.118, 16.697], [1.048, 5.927, 18.856], [2.846, 0.748, 24.469], [6.006, 0.843, 18.874], [10.539, 7.738, 24.523], [3.003, 6.089, 20.288], [5.281, 7.744, 24.527], [6.98, 6.808, 16.196], [6.704, 1.122, 20.735], [8.1, 0.744, 24.487], [3.696, 2.427, 17.114], [4.136, 2.493, 24.098], [0.749, 0.996, 18.249], [2.884, 5.99, 22.507], [7.327, 9.533, 16.442], [1.473, 4.242, 22.991], [2.89, 9.504, 22.508], [7.608, 2.082, 18.539], [5.617, 9.497, 22.717], [8.108, 2.6, 20.416], [1.652, 1.07, 20.61], [2.842, 4.245, 24.464], [9.394, 2.489, 24.108], [0.357, 5.991, 22.708], [3.674, 5.959, 18.38], [8.096, 7.744, 24.482], [6.727, 4.244, 23.007], [10.538, 4.241, 24.526], [4.206, 1.655, 19.129], [2.889, 2.491, 22.507], [2.368, 9.268, 15.711], [2.842, 7.746, 24.459], [6.04, 7.03, 18.672], [0.265, 8.064, 18.86], [9.952, 3.932, 13.966], [9.391, 5.99, 24.107], [6.986, -0.039, 14.152], [8.095, 4.243, 24.481], [8.146, 9.501, 22.526], [7.424, 5.644, 19.547], [0.043, 0.741, 24.528], [9.791, 5.986, 15.586], [6.731, 0.745, 23.011], [3.954, 4.264, 16.516], [5.616, 2.494, 22.718], [6.726, 7.745, 23.008], [1.149, 4.333, 15.66], [10.631, 9.229, 9.872], [6.733, 7.558, 20.819], [6.85, 4.239, 20.832], [2.085, 3.119, 13.731], [10.046, 8.566, 17.116], [8.253, 1.341, 15.869], [11.148, 8.989, 11.196], [9.153, 6.902, 19.622], [0.674, 0.13, 16.103], [7.919, 10.45, 15.419], [2.714, 8.241, 16.787], [9.294, 3.698, 16.426], [4.229, 8.084, 16.939], [0.258, 10.047, 12.163], [5.725, 9.408, 19.321], [6.678, 4.684, 17.861], [2.035, 6.913, 16.414], [4.27, 7.676, 20.415], [2.449, 1.769, 15.785], [5.639, 7.985, 19.821], [8.446, 7.565, 13.852], [0.43, 0.72, 19.716], [4.238, 6.384, 15.01], [1.793, 4.952, 12.357], [10.09, 4.51, 15.373], [9.244, 9.793, 14.93]]}, "notes_on_the_results": {"known_limit": "Where our DFT code holds a lanthanide's 4f shell in the core, it uses pslibrary's PAW files with an added f projector. That projector was set by agreement with VASP, so a repeat in VASP isn't wholly independent. "}, "run_times": ["melt and quench of 2 cells with the learned potential PET-MAD, 64 runs (170 atoms): 2,519 to 5,143 s each on 4 vCPUs (AMD EPYC, Intel Xeon).", "r²SCAN relaxation in our DFT code, 127 runs (170 atoms): 147 to 1,183 s each on 16 vCPUs (AMD EPYC, Intel Xeon).", "HSE06 single point in our DFT code, 4 runs (170 atoms): 701 to 963 s each on 16 vCPUs (Intel Xeon).", "r²SCAN relaxation in our DFT code (170 atoms): 905 s on 16 vCPUs (Intel Xeon)."]}